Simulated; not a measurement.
{"formula": "CsLiDy2S4", "space_group": "Cmcm", "property": "refractive index and optical absorption", "method": {"name": "r²SCAN+rVV10 by independent particles, moved to HSE06's gap, without excitons, local fields, phonons or spin–orbit coupling", "program": "our DFT code", "known_error": "We have no test with 4f electrons held in the core, and in our tests on 54 other crystals with direct gaps over 1.2 eV, it missed the refractive index measured below the gap by 3% on average."}, "notes": ["The 4f electrons of Dy are held in the core, so every transition from or to them is missing, and the real crystal can absorb light below these onsets.", "The onsets share the error of HSE06's gap. In our tests on six semiconductors with 4f electrons in the core, HSE06's gap was narrower than the measured one, mostly an edge of absorption, by 0.35 eV on average and by up to 0.6.", "Coordinates of k are in the reciprocal axes of the conventional cell.", "The remaining notes are on the crystal's structure and ground state.", "Dy is calculated as trivalent, with its 4f electrons held in the core, so their moment and levels are left out. Its PAW file is pslibrary's, regenerated with an added f projector that was set by agreement with VASP.", "The gap in r²SCAN+rVV10 is usually too narrow, but the 4f levels that are left out, above all Pr's and Tb's, can really lie inside a wide gap, and make the real one narrower still."], "values": {"refractive_index_at_long_wavelengths": 2.25, "electronic_permittivity": 5.07, "refractive_index_at_589_nm": 2.36, "refractive_index_at_589_nm_by_polarisation": {"along a": 2.39, "along b": 2.33, "along c": 2.36}, "birefringence_at_long_wavelengths": 0.046, "birefringence_at_589_nm": 0.062, "abbe_number": 15, "onset_of_direct_absorption_at_1_per_μm_eV": 3.26, "onset_above_band_gap_eV": 0.43, "onset_of_direct_absorption_at_10_per_μm_eV": 3.87, "direct_absorption_at_589_nm_per_μm": 0, "efficiency_of_an_ideal_solar_cell_0.5_μm_thick_by_direct_absorption_percent": 2.4}, "structure": {"cell": {"a": 4.042, "b": 13.744, "c": 14.023}, "sites": [["Cs", "4c", 0, 0.1047, 0.25], ["Li", "4c", 0, 0.8241, 0.25], ["Dy", "8f", 0, 0.3656, 0.0599], ["S", "4a", 0, 0, 0], ["S", "4c", 0, 0.4101, 0.25], ["S", "8f", 0, 0.2581, 0.6026]], "relaxed_in": "r²SCAN+rVV10", "starting_structure": "a calculated one from the Alexandria database"}, "ground_state": {"method": "r²SCAN+rVV10", "program": "our DFT code", "energy_above_hull_meV_per_atom": 15, "magnetic_order_without_4f_moments": "none"}, "notes_on_the_results": {"notes": ["Every transition is moved up by 0.58 eV, which makes the least direct gap 2.89 eV, as in HSE06. The band gap in HSE06 is 2.83 eV, and without phonons nothing is absorbed between the two.", "The transition across r²SCAN+rVV10's least direct gap, at a point near k = (0, 1, 0.33), is forbidden or nearly so: its Kane energy 2|p|²/m is under 0.01 eV. The first transition at that point whose mean Kane energy is 1 eV or more lies 1.00 eV higher.", "Direct absorption that is under 1 per μm, but can still matter in a thick piece, begins at the least direct gap of 2.89 eV.", "Some polarisation reaches 1 per μm at 3.23 eV, and at 3.59 eV all of them do, a spread of 0.36 eV. By axis, it is first reached at 3.23 eV along a, 3.50 eV along b and 3.59 eV along c.", "Up to 10 eV, the mean ε₂, smoothed by 0.1 eV, has peaks of 6.9 at 4.9 eV, 6.7 at 7.0 eV and 6.5 at 8.4 eV.", "Sunlight (AM1.5G) offers 2.9 mA/cm² above the band gap of 2.83 eV, of which a film 500 nm thick on a mirror, with no reflection at its front, absorbs 1.0 by direct transitions. With only the radiative loss of a perfect absorber with that gap, a film's efficiency would be 2.4%."]}, "run_times": {"this_property": ["Our DFT code, HSE06 single point with band energies (16 atoms, 24 k-points, bands at 5 k-points): 5.0 min on 16 vCPUs (Intel Xeon).", "Our DFT code, r²SCAN+rVV10 single point with independent-particle optics (16 atoms, 48 k-points, 24-point k-mesh for the optics, 150 bands, k·p interpolation between the k-points): 2.9 min on 4 vCPUs (Intel Xeon).", "Our DFT code, r²SCAN+rVV10 single point with independent-particle optics (16 atoms, 48 k-points, 1 k-point for the optics, 48 empty bands): 57 s on 4 vCPUs (Intel Xeon).", "Together these used 94 vCPU-minutes."]}}